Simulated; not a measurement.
{"formula": "RuRh3", "space_group": "Pm-3m", "property": "relaxed structure and formation energy", "method": {"name": "r²SCAN", "program": "dft", "known_error": "On alloys and other crystals with few anions or none in our tests, it missed measured formation enthalpies by 0.05 eV per atom and volumes by 1.5% on average. Its competing phases and elements may have used any of our builds. Put on one zero, their energies agreed within 0.13 meV per atom in nine of ten, but about one magnetic run in fifty ended in another state."}, "notes": ["A learned potential took the relaxation's first steps, and DFT finished it. No distortion of lower symmetry was looked for, except any that an order of spins or orbitals brings, so the crystal may be unstable against one.", "The hull is built from a list of measured and predicted phases of these elements, in the same method. Most of those were relaxed by a learned potential and then loosely by DFT, which in a few left the potential's cell as it was.", "In our tests the cohesive energies of 22 transition metals missed by 0.4 eV per atom on average, and a compound carries its elements' errors in proportion.", "The states at the Fermi level are averaged over about 0.1 eV.", "The formation energy is relative to hcp Ru and fcc Rh.", "The relaxed crystal is itself among the listed phases, one from the Materials Project."], "values": {"formation_energy_eV_per_atom": 0.039, "energy_above_hull_meV_per_atom": 44, "cohesive_energy_eV_per_atom": 5.62, "band_gap_eV": 0.0, "states_at_fermi_level_per_eV_per_atom": 1.14, "unenhanced_sommerfeld_coefficient_mJ_per_K2_per_mol_of_atoms": 2.68, "density_g_per_cm3": 12.46, "volume_Å3_per_atom": 13.65, "magnetic_order": "none", "dimensions_of_bonding": 3, "is_polar": false, "nearest_neighbours_Å": {"Ru–Rh": 2.68}, "neighbours": {"Ru": "12 Rh at 2.68 Å [cuboctahedron]", "Rh": "4 Ru at 2.68 Å and 8 Rh at 2.68 Å [cuboctahedron]"}, "shortest_distances_of_other_pairs_Å": {"Ru–Ru": 3.79}, "lowest_mixture_of_other_formulas": [{"formula": "RuRh8", "space_group": "I4/mmm", "share_of_atoms": 0.643, "formation_energy_eV_per_atom": -0.002, "structure_is_from": "Alexandria"}, {"formula": "RuRh", "space_group": "P-3m1", "share_of_atoms": 0.357, "formation_energy_eV_per_atom": -0.008, "structure_is_from": "Alexandria"}], "energy_above_that_mixture_meV_per_atom": 44}, "measured": ["Measured on Rh0.75Ru0.25 (alloy, Fm-3m): Sommerfeld coefficient 4.385 mJ/(K²·mol of atoms) (low-temperature specific heat)."], "structure": {"cell": {"a": 3.794}, "sites": [["Ru", "1a", 0, 0, 0], ["Rh", "3c", 0, 0.5, 0.5]], "relaxed_in": "r²SCAN", "before_relaxation": {"source": "a calculated one from the Materials Project", "space_group": "Pm-3m", "cell": {"a": 3.8}, "sites": [["Ru", "1a", 0, 0, 0], ["Rh", "3c", 0, 0.5, 0.5]]}}, "notes_on_the_results": {"notes": ["Another structure of this formula, one built by analogy with a form of RuIr₃, in space group I4/mmm, lies 10 meV per atom below the crystal. That structure has a formation energy of 0.029 eV per atom and 13.7 Å³ per atom, and is listed with 4 atoms in its primitive cell. On its own mesh of k-points, that structure's gap is zero in r²SCAN.", "No lower state came from starting with parallel or opposed spins. The first, coarse run had moments, which died in the relaxation."]}, "run_times": {"relaxation_and_ground_state": ["The learned potential PET-MAD, first guess at the structure, which DFT may not use (4 atoms): 10 s on 4 vCPUs (AMD EPYC).", "r²SCAN single point, 15 runs: from 4 s (4 atoms, 9×9×9 k-mesh, light settings) to 16 s (8 atoms, 432 k-points, spin-polarised, light settings) on 4 vCPUs (AMD EPYC), summing to 2.0 min.", "r²SCAN relaxation, 3 runs (4 atoms): from 10 s (686 k-points, spin-polarised, 4 steps) to 14 s (4,000 k-points, 5 steps) on 4 vCPUs (AMD EPYC), summing to 36 s.", "r²SCAN single point with band energies (4 atoms, 864 k-points, bands at 140 k-points): 7 s on 4 vCPUs (AMD EPYC).", "Together these used 12 vCPU-minutes."]}}